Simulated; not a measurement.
{"formula": "Cs3LiPa3Se8", "space_group": "R-3m", "property": "magnetic ground state among collinear orders", "method": {"name": "r²SCAN+rVV10", "program": "dft", "known_error": "On compounds of Ce, Yb and the actinides in our tests, it told rightly whether a magnet has a net moment or is an antiferromagnet in 29 of 41, and gave moments to 30 of 43 that have no magnetic order. Its competing phases and elements may have used any of our builds. Put on one zero, their energies agreed within 0.13 meV per atom in nine of ten, but about one magnetic run in fifty ended in another state."}, "notes": ["The moments are spins alone, and a site's is that within a sphere whose radius is about 0.4 of its atom's shortest bond.", "A label such as Se2 counts that element's sites, in the structure's order.", "The values with spin–orbit coupling rest on a further run, with no atom moved and the spins started along c. All the others leave it out.", "Few compounds of Pa have been made, so a missing competing phase is likelier than usual.", "A partly filled 5f shell has several states in r²SCAN, and a calculation can end in one that is up to 0.1 eV per atom above the lowest, with another gap and another ranking of the magnetic orders.", "The moments on protactinium are the spins alone, without the orbital moment, which opposes the spin and is usually as large or larger. The real moments on protactinium, and their order, may be quite different, or they may vanish.", "r²SCAN puts the filled 5f levels of protactinium too high and the empty ones too low, so the real gap may be much wider than r²SCAN's.", "With spin–orbit coupling a gap in r²SCAN+rVV10 is usually too narrow, so it needn't be nearer the real one than the gap without."], "caution": "Some of these results are doubtful; see the notes after them.", "values": {"magnetic_order": "ferromagnetic", "kind_of_order_is_decided_in_this_method": false, "net_moment_μB_per_formula_unit": 3.0, "magnetisation_T": 0.068, "site_moments_μB": {"Pa": 0.95, "Se2": -0.03}, "with_spin_orbit": {"sizes_of_spin_moments_μB": {"Pa": 0.86}, "net_spin_moment_μB_per_formula_unit": 2.78}, "without_it_on_the_same_k_points": {"sizes_of_spin_moments_μB": {"Pa": 0.95}, "net_spin_moment_μB_per_formula_unit": 3.0}, "list_of_orders": [{"order": "spins opposed in none of the Pa–Pa pairs at 4.23 Å and all at 8.71 Å", "energy_meV_per_magnetic_atom": 0.0}, {"order": "parallel spins", "energy_meV_per_magnetic_atom": 0}, {"order": "spins opposed in 2/3 of the Pa–Pa pairs at 4.23 Å and 1/3 at 8.71 Å", "energy_meV_per_magnetic_atom": 1.8}, {"order": "spins opposed in 2/3 of the Pa–Pa pairs at 4.23 Å and 2/3 at 8.71 Å", "energy_meV_per_magnetic_atom": 2.6}]}, "structure": {"cell": {"a": 8.453, "c": 25.089}, "sites": [["Cs", "9d", 0.5, 0, 0.5], ["Li", "3a", 0, 0, 0], ["Pa", "9e", 0.5, 0, 0], ["Se", "6c", 0, 0, 0.2694], ["Se", "18h", 0.1614, 0.8386, 0.6058]], "relaxed_in": "r²SCAN+rVV10", "starting_structure": "a calculated one from the Alexandria database"}, "ground_state": {"method": "r²SCAN+rVV10", "program": "dft", "energy_above_hull_meV_per_atom": 70}, "notes_on_the_results": {"notes": ["By their coarse meshes of k-points, the list's energies can be several meV off.", "The magnetic order is undecided, since the lowest states are too close to rank with confidence. One of them has opposed spins and no net moment, and the values are for another.", "This is the lowest state found from five collinear starts. The list's distances and energies, per Pa, are from rougher runs with fewer k-points, on the structure relaxed from parallel spins. With the full k-points, and relaxed only where that promised a gain, the best other state lies within 0.1 meV per Pa of it. The gap depends on the order: in r²SCAN+rVV10 and on the same k-points, another state, with opposed spins and no net moment, has a gap that is 0.08 eV wider. The list leaves out the state without moments, which lies at +411."]}}